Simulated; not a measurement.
{"title": "H₂O breaking the last Zr–N back bond of (*N)ZrF₃, on β-Si₃N₄(0001) with 6.0 NH₂ and 6.0 NH per nm² (after 2 HF)", "sort": "cleavage of the last back bond", "process": "chemical etching, by neutral molecules or atoms in a vacuum, with no ions, light or solvent", "equation": "(*N)ZrF₃ + H₂O(g) → *NH + ZrF₃(OH)(g)", "notation": "A star marks an atom that is bound to the rest of the solid, a dot a dangling bond, and (g) one molecule or atom in the gas.", "surface": "β-Si₃N₄(0001) with 6.0 NH₂ and 6.0 NH per nm². Zr took the place of the reacting Si atom. On the reacting Zr atom, F took the place of NH₂. The surface had already been through (*N)₂(*NH)ZrF + HF(g) → (*N)₂ZrF₂···*NH₂. Then came (*N)₂ZrF₂ + HF(g) → (*N)ZrF₃ + *NH. Each earlier step gave the lowest such product that a search found, whatever its barrier. The reacting atom also has a dative bond to *NH₂, which the step's equation leaves out. The reacting atom also has a dative bond to *NH₂, which the step's equation leaves out.", "molecules": ["H₂O, water"], "series": [{"series": "A molecule breaks one of a surface atom's bonds (the proton's relay: none; the surface: β-Si₃N₄(0001) with 6.0 NH₂ and 6.0 NH per nm²; the site: 1; the bond: to *N (a back bond); the atom's end groups: F₃; the atom's bonds to the solid: 1; the earlier steps: 2 × HF; the reacting element: Zr)", "what_changes": "the etchant", "here": "H₂O"}, {"series": "A molecule breaks one of a surface atom's bonds (the etchant: H₂O; the proton's relay: none; the surface: β-Si₃N₄(0001) with 6.0 NH₂ and 6.0 NH per nm²; the site: 1; the bond: to *N (a back bond); the atom's end groups: F₃; the atom's bonds to the solid: 1; the earlier steps: 2 × HF)", "what_changes": "the reacting element", "here": "Zr"}, {"series": "A molecule breaks one of a surface atom's bonds (the etchant: H₂O; the proton's relay: none; the surface: β-Si₃N₄(0001) with 6.0 NH₂ and 6.0 NH per nm²; the site: 1; the atom's end groups at first: F; the reacting element: Zr; the kind of bond: one to the solid; the earlier steps' gas: HF)", "what_changes": "the number of earlier steps on that atom", "here": "2, (*N)ZrF₃, bond to *N (a back bond)"}], "method": {"slab": "The slab was cut from the bulk crystal, with five atomic planes. Its lowest layers are held at the bulk's places, and their cut bonds are capped with H. Its top was annealed with the learned potential PET-MAD-S 1.6, and r²SCAN+rVV10 then chose among several forms. For this record DFT relaxed all but the 60 held atoms of the slab's 161 (ZrSi₄₄N₆₈H₄₅F₃), in a periodic cell of 13.16 by 13.16 Å at 120° (1.50 nm²) that is 25 Å high. The cell's sides and the held atoms' places were set beforehand, with our DFT code, another plane-wave PAW code.", "dft": "Plane-wave PAW DFT in VASP 6.6.1, with a cutoff of 500 eV, the Γ point alone, Gaussian smearing of 0.01 eV and a dipole correction. Each gas is one molecule in a box, at the same cutoff. The PAW datasets are VASP's F_GW_new, H_GW, N_GW_new, O_GW_new, Si and Zr_sv_GW, whose projectors are applied in real space on slabs. Structures were converged on r²SCAN+rVV10's own forces, to 0.03 eV/Å unless a doubt says otherwise, by our optimiser, in which a learned potential only chooses the next point. Each energy is then a single point from a fresh start, with its total moment held at a whole number. Where a closed shell on a slab had orbitals that polarise easily, or a narrow gap, a start with opposed moments was tried too, and a triplet if that won, if the gap was narrow or, in r²SCAN+rVV10, if one atom had filled and empty levels close together. A molecule with a small gap was tried at other total moments. Other methods began from r²SCAN+rVV10's moments, and on a slab kept an open shell's total. The lowest state is given, and that search can miss a lower one. The values in HSE06-D3(BJ), rev-vdW-DF2 and RPBE are such single points on r²SCAN+rVV10's structures, and not those methods' own minima or saddles. RPBE has no dispersion term, so can put a state that dispersion binds, as it does a large adsorbed molecule, far too high. Short launches in RPBE start each run, seed its spins, and print the charges of r²SCAN+rVV10's orbitals, which they then hold still. Their energies and forces, of which VASP can warn, aren't used. HSE06's exact exchange is on VASP's coarser grid (PRECFOCK = Fast), which by an estimate puts about 1% of such cases off by 0.02 to 0.05 eV, or over 10% of a small value.", "search": "Paths were searched with the potential PET-MAD (PET-MAD-S 1.6, learned from r²SCAN without spin), with D3(BJ) added. From 1 choice of reacting atoms it relaxed 167 poses with the bonds half made, tried to climb from 17 of them to saddles, and drove the bonds from 16 other starts, and found 26 paths, repeats included. 9 of the lowest paths were then tried in DFT. The record gives one that runs downhill from the gas if there is one, and otherwise the lowest, preferring those without side reactions. Each saddle has a negative curvature in DFT, and was followed down on both sides. A lower path, or another reaction altogether, may exist. Any barrier between the gas and the path's start wasn't searched for in DFT. Beside those counts, a second search from 31 new starts, with another learned potential, offered DFT two further paths. The lowest product was also sought by a second search, from new starts.", "clusters": "A value “on a cluster” is the slab's in HSE06-D3(BJ), plus the named method's less HSE06-D3(BJ)'s on H20F3N7OSi4Zr, which is cut from each structure around the reacting atoms, with H on its 11 cut bonds. A gas is its own cluster. Those runs are PySCF's, all-electron and scalar-relativistic (X2C), with density fitting and no counterpoise correction. The functionals are in x2c-TZVPPall with added diffuse functions, and the VV10 and rVV10 terms are evaluated on densities that were converged without them. Whatever the cluster leaves out, such as most of a molecule's binding by dispersion, stays the hybrid's. As a test of the cut, the change from r²SCAN+rVV10 to HSE06-D3(BJ) in the barrier differs by 0.05 eV between cluster and slab, or 8% of that value. In six steps of deposition, ωB97M-V's values on a cluster lay a mean 0.07 eV (6%) from its values on the whole slab in our DFT code, mostly binding more, and 0.19 eV (25%) for one adsorption.", "zero_point_terms": "They are harmonic, from the vibrations of 17 atoms at and around the reacting bonds, with all the others held. DFT's are from central differences of 0.03 Å, which soften the turning of an X–H, so that a free H₂'s or HF's reads up to about 200i cm⁻¹. "}, "known_errors": ["Where 17 saddles from the same search were set against experiments, mostly for small molecules on silicon and metals, r²SCAN+rVV10's energy from the gas was off by 0.38 eV on average (70% of their mean size), and too low in 16. Against seven measured activation energies of eliminations from silanes, halodisilanes and germanes in the gas, r²SCAN+rVV10 with zero-point terms was off by 0.18 eV on average (8%), and missed our mark on the changes between like reactions (0.28 eV off, or about 100% of their mean size). On those molecules ωB97M-V (7%) and CCSD(T) (5%) met our marks. The highest step of one atom's removal didn't predict the measured activation energies of eight whole etches of Si and SiO₂, and missed our mark. Three of those, all by halogens or their atoms, had a stage for which no path to a stable product was found, and the other five were off by 0.8 eV on average (about 80%). These checks, and any counts of repeated searches, are from calculations in our DFT code, another code. The quickest 26 of 28 steps that were searched afresh in both codes had the same sort of outcome, though in one a search found only a part of the path. Their r²SCAN+rVV10 barriers and other energies differed by a mean 0.018 eV (under 2%), and by at most 0.05 eV but for two reaction energies (0.13 and 0.28 eV), whose searches probably found different products. The other 2 weren't compared.", "In a random 44 steps with a whole barrier, a harder search from another seed moved that by a mean 0.04 eV (3%), and lowered no highest saddle by over 0.05 eV, but in two it found only a barrier 0.3 or 0.5 eV (5 or 48%) higher. Of eight with a partial or stray path, it lowered one by 1.05 eV (75% of those barriers' mean). Of 11 with no barrier, it gave a saddle in one. ", "Energies are electronic ones, extrapolated to no smearing, with no zero-point, thermal or entropy terms and no spin–orbit coupling. They hold for this slab and coverage, and the slab's size wasn't varied for this case.", "A surface that earlier steps prepared may not be in its lowest form. "], "doubts": ["The crystal's own narrow channels run straight through the slab, to its held back."], "reacting_bonds": {"mechanism_searched": "The reacting Zr atom gains OH, and the N atom from which it parts gains H.", "site_and_mechanism": "directly", "bonds_to_form": ["Zr85–O162", "N94–H163"], "bonds_to_break": ["O162–H163", "Zr85–N94"], "bonds_free_to_break_or_stay": ["Zr85–N99", "Zr85–N148"]}, "outcome": "Two saddles were found on the path. The step's largest rise is from the path's end to the products apart.", "values": [{"quantity": "barrier", "definition": "The energy of saddle 2 less that of the adsorbed complex. It's the path's largest rise from a minimum to a later saddle. The path itself starts 0.28 eV above the latter, and no barrier between those two was calculated.", "eV": {"r²SCAN+rVV10": 0.63, "HSE06-D3(BJ)": 0.6, "rev-vdW-DF2": 0.58, "RPBE": 0.73, "ωB97M-V on a cluster": 0.73}, "agreement": "The slab's 3 methods with dispersion span 0.05 eV, or 8% of r²SCAN+rVV10's value.", "zero_point_term_to_add_eV": {"r²SCAN+rVV10": -0.09}}, {"quantity": "saddle's energy from the gas", "definition": "The energy of saddle 2 less that of the reactants apart. It's negative where the saddle lies below the gas's level.", "eV": {"r²SCAN+rVV10": 0.01, "HSE06-D3(BJ)": 0.17, "rev-vdW-DF2": 0.1, "RPBE": 0.7, "ωB97M-V on a cluster": 0.22}, "agreement": "The slab's 3 methods with dispersion agree on the sign, and span 0.16 eV.", "zero_point_term_to_add_eV": {"r²SCAN+rVV10": 0.02}}, {"quantity": "reverse barrier", "definition": "The energy of saddle 2 less that of the path's end. It's the largest such rise on the way back from the path's end.", "eV": {"r²SCAN+rVV10": 1.02, "HSE06-D3(BJ)": 0.96, "rev-vdW-DF2": 0.94, "RPBE": 1.06, "ωB97M-V on a cluster": 1.11}, "agreement": "The slab's 3 methods with dispersion span 0.08 eV, or 8% of r²SCAN+rVV10's value.", "zero_point_term_to_add_eV": {"r²SCAN+rVV10": -0.1}}, {"quantity": "largest rise", "definition": "Each method's own largest rise from one state to a later one, between the reactants and the products, among the states that it calculated. In r²SCAN+rVV10 it's from the path's end to the products apart.", "eV": {"r²SCAN+rVV10": 1.87, "HSE06-D3(BJ)": 1.8, "rev-vdW-DF2": 1.52, "RPBE": 0.73, "ωB97M-V on a cluster": 1.9}, "agreement": "The slab's 3 methods with dispersion span 0.35 eV, or 19% of r²SCAN+rVV10's value.", "zero_point_term_to_add_eV": {"r²SCAN+rVV10": -0.14}}, {"quantity": "adsorption energy", "definition": "The energy of the adsorbed complex less that of the reactants apart. It's negative where the gas binds, before it reacts. Only places near the reacting sites were searched.", "eV": {"r²SCAN+rVV10": -0.62, "HSE06-D3(BJ)": -0.43, "rev-vdW-DF2": -0.48, "RPBE": -0.03, "ωB97M-V on a cluster": -0.51}, "agreement": "The slab's 3 methods with dispersion agree on the sign, and span 0.19 eV, or 31% of r²SCAN+rVV10's value.", "zero_point_term_to_add_eV": {"r²SCAN+rVV10": 0.12}}, {"quantity": "reaction energy", "definition": "The energy of the products apart less that of the reactants apart. It's negative where the step releases energy. The surface after was relaxed from this path's end, and may not be in its lowest form.", "eV": {"r²SCAN+rVV10": 0.86, "HSE06-D3(BJ)": 1.0, "rev-vdW-DF2": 0.67, "RPBE": -0.14, "ωB97M-V on a cluster": 1.0}, "agreement": "The slab's 3 methods with dispersion agree on the sign, and span 0.33 eV, or 38% of r²SCAN+rVV10's value. RPBE, without dispersion, has the opposite sign to r²SCAN+rVV10.", "zero_point_term_to_add_eV": {"r²SCAN+rVV10": -0.02}}, {"quantity": "reaction energy before anything leaves", "definition": "The energy of the path's end less that of the reactants apart.", "eV": {"r²SCAN+rVV10": -1.01, "HSE06-D3(BJ)": -0.8, "rev-vdW-DF2": -0.85, "RPBE": -0.37, "ωB97M-V on a cluster": -0.9}, "agreement": "The slab's 3 methods with dispersion agree on the sign, and span 0.21 eV, or 21% of r²SCAN+rVV10's value. RPBE, without dispersion, has the same sign as r²SCAN+rVV10.", "zero_point_term_to_add_eV": {"r²SCAN+rVV10": 0.12}}, {"quantity": "desorption energy of what leaves", "definition": "The energy of the products apart less that of the path's end. It includes the surface's relaxation afterwards, and no barrier to it was searched for.", "eV": {"r²SCAN+rVV10": 1.87, "HSE06-D3(BJ)": 1.8, "rev-vdW-DF2": 1.52, "RPBE": 0.23, "ωB97M-V on a cluster": 1.9}, "agreement": "The slab's 3 methods with dispersion agree on the sign, and span 0.35 eV, or 19% of r²SCAN+rVV10's value. RPBE, without dispersion, has the same sign as r²SCAN+rVV10.", "zero_point_term_to_add_eV": {"r²SCAN+rVV10": -0.14}}], "rate_constants": {"about": "log₁₀ of rates in s⁻¹ over one saddle at one site, by harmonic transition-state theory. Each takes its method's energies, and r²SCAN+rVV10's quantum vibrations of the atoms that the zero-point terms cover, with those under 50 cm⁻¹ raised to that. The spread is that of the methods with dispersion. It isn't the whole error, since tunnelling, other paths, anharmonic motion and the other atoms' entropy are left out. None is given where a barrier is too low for the theory, or from a molecule that the method binds by under 3kT. They haven't been checked against measurements, and aren't rates of growth or etching.", "tables": [{"of": "From the gas over saddle 2. It's for a free site and an ideal gas at 1 Torr, and holds while adsorbed molecules mostly desorb again. None is given where they would mostly fill the site. The products lie above this saddle, so the whole step can be far slower.", "rates": [{"celsius": 25, "log10_per_second": {"r²SCAN+rVV10": 1.4, "HSE06-D3(BJ)": -1.2, "rev-vdW-DF2": 0.0, "RPBE": -10.2, "ωB97M-V on a cluster": -2.1}, "spread_in_decades": 3.5}, {"celsius": 250, "log10_per_second": {"r²SCAN+rVV10": 1.3, "HSE06-D3(BJ)": -0.2, "rev-vdW-DF2": 0.5, "RPBE": -5.3, "ωB97M-V on a cluster": -0.7}, "spread_in_decades": 2.0}, {"celsius": 600, "log10_per_second": {"r²SCAN+rVV10": 1.3, "HSE06-D3(BJ)": 0.4, "rev-vdW-DF2": 0.8, "RPBE": -2.7, "ωB97M-V on a cluster": 0.1}, "spread_in_decades": 1.2}]}, {"of": "From the adsorbed complex over saddle 2. The molecule can desorb instead, so this doesn't rank gases by how readily they react. The products lie above this saddle, so the whole step can be far slower.", "rates": [{"celsius": 25, "log10_per_second": {"r²SCAN+rVV10": 3.4, "HSE06-D3(BJ)": 4.0, "rev-vdW-DF2": 4.3, "RPBE": null, "ωB97M-V on a cluster": 1.7}, "spread_in_decades": 2.6}, {"celsius": 250, "log10_per_second": {"r²SCAN+rVV10": 7.3, "HSE06-D3(BJ)": 7.6, "rev-vdW-DF2": 7.8, "RPBE": null, "ωB97M-V on a cluster": 6.3}, "spread_in_decades": 1.5}, {"celsius": 600, "log10_per_second": {"r²SCAN+rVV10": 9.3, "HSE06-D3(BJ)": 9.5, "rev-vdW-DF2": 9.6, "RPBE": null, "ωB97M-V on a cluster": 8.7}, "spread_in_decades": 0.9}]}, {"of": "Backwards from the path's end over saddle 2. The molecule can desorb instead, so this doesn't rank gases by how readily they react.", "rates": [{"celsius": 25, "log10_per_second": {"r²SCAN+rVV10": -3.2, "HSE06-D3(BJ)": -2.3, "rev-vdW-DF2": -1.9, "RPBE": -3.9, "ωB97M-V on a cluster": -4.8}, "spread_in_decades": 2.9}, {"celsius": 250, "log10_per_second": {"r²SCAN+rVV10": 3.4, "HSE06-D3(BJ)": 4.0, "rev-vdW-DF2": 4.2, "RPBE": null, "ωB97M-V on a cluster": 2.6}, "spread_in_decades": 1.6}, {"celsius": 600, "log10_per_second": {"r²SCAN+rVV10": 6.9, "HSE06-D3(BJ)": 7.3, "rev-vdW-DF2": 7.4, "RPBE": null, "ωB97M-V on a cluster": 6.4}, "spread_in_decades": 1.0}]}]}, "notes": ["A separate search over sites and conformers found no product of this equation alone that lies more than 0.05 eV below this path's."], "states": {"about": "All of these are r²SCAN+rVV10's, unless a key names another method. An atom's number is its place in the cell, and a bonded neighbour is any atom within about 1.3 times the sum of the covalent radii, which at a saddle can be a mere contact. Energies count from the surface before the step, with any arriving gas far away. An imaginary wavenumber is from DFT's curvature along a direction that the optimiser's model gave, so its size is roughly a lower limit. Stiff vibrations are the harmonic ones above 1300 cm⁻¹, of the atoms around the reacting bonds alone. A slab's gap and edges are those of the whole thin slab at its k-points, surface states and underside included, so they aren't the material's own. Where a molecule has no bound empty level, its LUMO is a state of its box. The dipole is the whole cell's, and is positive where its positive end is on top. Bader's charges are from VASP's smooth valence density, in basins that critic2 found, and in tests lay up to 0.23 e from those of our DFT code (about 6% of Si's, and 10% of H's). ", "in_order": [{"state": "the surface before the step", "is": "a minimum", "lengths_Å": {"Zr85–N94": 2.11, "Zr85–N99": 2.45, "Zr85–N148": 2.39}, "stiff_vibrations_per_cm": [1547, 1578, 3227, 3330, 3439, 3507], "bonded_neighbours_Å": {"Zr85": "F158 1.95, F157 1.95, F160 1.98, N94 2.11, N148 2.39, N99 2.45", "N94": "Si91 1.70, Si88 1.71, Zr85 2.11", "N99": "H159 1.03, H132 1.03, Si72 1.78, Zr85 2.45", "N148": "H154 1.02, H151 1.02, Si91 1.78, Zr85 2.39"}, "bader_charges_e": {"Zr85": 2.69, "N94": -2.15, "N99": -1.67, "N148": -1.67}, "gap_eV": {"r²SCAN+rVV10": 3.89, "HSE06-D3(BJ)": 4.68}, "band_edges_from_the_vacuum_eV": {"r²SCAN+rVV10": {"highest_filled": -5.08, "lowest_empty": -1.2}, "HSE06-D3(BJ)": {"highest_filled": -5.69, "lowest_empty": -1.01}}, "dipole_e_Å": 0.06, "angles_deg": {"Zr85–N99–Si72": 158}}, {"state": "the arriving gas", "is": "a molecule of H₂O", "lengths_Å": {"O162–H163": 0.96}, "stiff_vibrations_per_cm": [1629, 3778, 3882], "bonded_neighbours_Å": {"O162": "H163 0.96, H164 0.96", "H163": "O162 0.96"}, "bader_charges_e": {"O162": -1.25, "H163": 0.62}, "homo_lumo_gap_eV": {"r²SCAN+rVV10": 7.19, "HSE06-D3(BJ)": 7.95}}, {"state": "the adsorbed complex", "is": "a minimum off the path, the lowest that was found with the gas whole, which may lie at another site", "energy_eV": -0.62, "lengths_Å": {"O162–H163": 0.96, "O162–Zr85": 2.3, "H164–N139": 1.68}, "bonded_neighbours_Å": {"Zr85": "F158 1.96, F160 1.97, F157 2.03, N94 2.14, N148 2.36, N99 2.75, O162 2.30", "N139": "H145 1.02, H143 1.02, Si88 1.76", "O162": "H163 0.96, H164 1.02, Zr85 2.30", "H163": "O162 0.96", "H164": "O162 1.02"}, "bader_charges_e": {"Zr85": 2.69, "N139": -1.64, "O162": -1.31, "H163": 0.64, "H164": 0.66, "sum over the atoms from the gas": -0.01}, "gap_eV": {"r²SCAN+rVV10": 4.08, "HSE06-D3(BJ)": 4.69}, "dipole_e_Å": -0.13}, {"state": "the path's start", "is": "a minimum", "energy_eV": -0.34, "lengths_Å": {"Zr85–O162": 4.3, "N94–H163": 3.93, "O162–H163": 0.97, "Zr85–N94": 2.12, "Zr85–N99": 2.44, "Zr85–N148": 2.36}}, {"state": "saddle 1", "is": "a saddle", "energy_eV": -0.08, "lengths_Å": {"Zr85–O162": 3.26, "N94–H163": 3.12, "O162–H163": 0.98, "Zr85–N94": 2.17, "Zr85–N99": 2.45, "Zr85–N148": 2.34}, "angles_deg": {"H163–O162–Zr85": 82, "N94–Zr85–O162": 83, "N99–Zr85–O162": 111, "N148–Zr85–O162": 147, "O162–H163–N94": 117, "Zr85–N94–H163": 74}, "bonded_neighbours_Å": {"Zr85": "F158 1.94, F160 1.96, F157 1.99, N94 2.17, N148 2.34, N99 2.45", "N94": "Si91 1.71, Si88 1.71, Zr85 2.17", "N99": "H159 1.03, H132 1.03, Si72 1.76, Zr85 2.45", "N148": "H154 1.01, H151 1.02, Si91 1.76, Zr85 2.34", "O162": "H164 0.97, H163 0.98", "H163": "O162 0.98"}, "bader_charges_e": {"Zr85": 2.69, "N94": -2.16, "N99": -1.69, "N148": -1.64, "O162": -1.35, "H163": 0.65}, "gap_eV": {"r²SCAN+rVV10": 3.93, "HSE06-D3(BJ)": 4.76}, "dipole_e_Å": -0.13}, {"state": "intermediate 1", "is": "a minimum", "energy_eV": -0.53, "lengths_Å": {"Zr85–O162": 2.28, "N94–H163": 2.61, "O162–H163": 1.01, "Zr85–N94": 2.25, "Zr85–N99": 2.43, "Zr85–N148": 2.39}}, {"state": "saddle 2", "is": "a saddle", "energy_eV": 0.01, "lengths_Å": {"Zr85–O162": 2.21, "N94–H163": 1.39, "O162–H163": 1.13, "Zr85–N94": 2.66, "Zr85–N99": 2.39, "Zr85–N148": 2.34}, "angles_deg": {"H163–O162–Zr85": 78, "N94–Zr85–O162": 60, "N99–Zr85–O162": 75, "N148–Zr85–O162": 125, "O162–H163–N94": 159, "Zr85–N94–H163": 59}, "imaginary_wavenumber_per_cm": 594, "bonded_neighbours_Å": {"Zr85": "F158 1.94, F157 1.95, F160 1.99, O162 2.21, N148 2.34, N99 2.39, N94 2.66", "N94": "Si91 1.69, Si88 1.72, Zr85 2.66", "N99": "H159 1.03, H132 1.05, Si72 1.76, Zr85 2.39", "N148": "H151 1.02, H154 1.02, Si91 1.76, Zr85 2.34", "O162": "H164 0.98, H163 1.13, Zr85 2.21", "H163": "O162 1.13"}, "bader_charges_e": {"Zr85": 2.72, "N94": -2.15, "N99": -1.73, "N148": -1.68, "O162": -1.33, "H163": 0.59}, "gap_eV": {"r²SCAN+rVV10": 4.23, "HSE06-D3(BJ)": 4.92}, "dipole_e_Å": -0.28}, {"state": "the path's end", "is": "a minimum", "energy_eV": -1.01, "lengths_Å": {"Zr85–O162": 2.02, "N94–H163": 1.02, "O162–H163": 2.16, "Zr85–N94": 3.73, "Zr85–N99": 2.48, "Zr85–N148": 2.55}, "stiff_vibrations_per_cm": [1560, 1599, 3334, 3380, 3426, 3451, 3500, 3792], "bonded_neighbours_Å": {"Zr85": "F157 1.96, F158 1.96, F160 2.03, O162 2.02, N99 2.48, N140 2.54, N148 2.55", "N94": "H163 1.02, Si91 1.72, Si88 1.73", "N99": "H159 1.02, H132 1.02, Si72 1.74, Zr85 2.48", "N148": "H154 1.02, H151 1.02, Si91 1.74, Zr85 2.55", "O162": "H164 0.96, Zr85 2.02", "H163": "N94 1.02"}, "bader_charges_e": {"Zr85": 2.72, "N94": -2.0, "N99": -1.66, "N148": -1.69, "O162": -1.32, "H163": 0.46}, "gap_eV": {"r²SCAN+rVV10": 4.37, "HSE06-D3(BJ)": 5.01}, "dipole_e_Å": -0.6, "other_bonds_since_the_reactants": "Zr85–N140 formed"}, {"state": "the surface after the step", "is": "a minimum", "lengths_Å": {"N94–H163": 1.01}, "stiff_vibrations_per_cm": [1523, 1555, 3430, 3507, 3569, 3592, 3610], "bonded_neighbours_Å": {"N94": "H163 1.01, Si91 1.71, Si88 1.72", "N99": "H132 1.01, H159 1.01, Si72 1.70", "N148": "H154 1.01, H151 1.01, Si91 1.72", "H163": "N94 1.01"}, "bader_charges_e": {"N94": -1.99, "N99": -1.71, "N148": -1.68, "H163": 0.43}, "gap_eV": {"r²SCAN+rVV10": 3.72, "HSE06-D3(BJ)": 4.17}, "band_edges_from_the_vacuum_eV": {"r²SCAN+rVV10": {"highest_filled": -4.27, "lowest_empty": -0.55}, "HSE06-D3(BJ)": {"highest_filled": -4.89, "lowest_empty": -0.73}}, "dipole_e_Å": 0.73}, {"state": "the leaving gas", "is": "a molecule of ZrHOF₃", "lengths_Å": {"Zr85–O162": 1.91}, "stiff_vibrations_per_cm": [3924], "bonded_neighbours_Å": {"Zr85": "O162 1.91, F157 1.91, F158 1.91, F160 1.91", "O162": "H164 0.95, Zr85 1.91"}, "bader_charges_e": {"Zr85": 2.72, "O162": -1.3}, "homo_lumo_gap_eV": {"r²SCAN+rVV10": 7.43, "HSE06-D3(BJ)": 8.74}}]}, "structures": {"about": "Positions in Å of the reacting groups and the atoms that hold them, with the vacuum along +z. The minima and saddles are r²SCAN+rVV10's. The slab is periodic in its plane, so two bonded atoms may be printed a cell apart.", "the path's start": "Si72 -1.17 2.40 11.56; Zr85 1.17 2.99 14.91; Si88 3.90 4.02 13.05; Si91 1.21 5.20 12.97; N94 2.21 3.87 13.28; N99 -0.24 2.26 13.07; H132 -1.02 2.08 13.72; N140 -2.34 0.98 14.51; N148 0.23 5.10 14.45; H151 0.61 5.71 15.18; H154 -0.75 5.35 14.34; F157 1.84 1.13 14.96; F158 2.28 3.77 16.31; H159 0.26 1.37 12.97; F160 -0.49 2.71 15.92; O162 4.36 0.10 15.02; H163 4.24 0.62 14.20; H164 3.61 0.40 15.56", "saddle 1": "Si72 -1.18 2.41 11.55; Zr85 1.09 2.99 14.98; Si88 3.89 4.01 13.06; Si91 1.22 5.17 12.97; N94 2.21 3.82 13.32; N99 -0.27 2.31 13.06; H132 -1.05 2.14 13.72; N140 -2.29 0.97 14.51; N148 0.25 5.11 14.44; H151 0.62 5.71 15.17; H154 -0.74 5.32 14.36; F157 1.07 1.01 15.10; F158 2.19 3.79 16.36; H159 0.24 1.42 13.00; F160 -0.62 3.01 15.92; O162 3.73 1.10 15.26; H163 3.85 1.37 14.32; H164 2.87 0.67 15.30", "saddle 2": "Si72 -1.19 2.42 11.56; Zr85 0.44 3.05 15.17; Si88 3.89 4.04 13.08; Si91 1.23 5.16 13.00; N94 2.21 3.83 13.35; N99 -0.20 2.28 13.00; H132 -0.76 1.58 13.55; N140 -2.11 0.86 14.47; N148 0.23 5.26 14.44; H151 0.72 5.75 15.18; H154 -0.68 5.70 14.30; F157 0.00 1.54 16.33; F158 1.56 3.99 16.45; H159 0.63 1.76 12.66; F160 -1.50 3.44 15.33; O162 2.06 1.67 14.56; H163 2.21 2.53 13.84; H164 1.89 0.81 14.14", "the path's end": "Si72 -1.20 2.42 11.53; Zr85 -0.65 2.83 15.37; Si88 3.98 4.04 13.06; Si91 1.18 5.19 13.04; N94 2.27 3.89 13.30; N99 -0.23 2.36 12.98; H132 0.09 1.39 13.07; N140 -2.10 0.94 14.50; N148 0.17 5.06 14.44; H151 0.67 5.21 15.31; H154 -0.63 5.69 14.43; F157 -1.58 1.90 16.82; F158 0.07 3.98 16.79; H159 0.65 2.85 12.81; F160 -2.35 3.77 14.79; O162 1.05 1.75 15.27; H163 2.03 3.24 14.06; H164 1.39 0.97 14.82"}, "run_times": ["search for the lowest product with the learned potential PET-MAD and D3(BJ), 4 runs (159 to 164 atoms): 600 to 976 s each on 16 vCPUs (AMD EPYC).", "relaxations with the learned potential PET-MAD and D3(BJ) (161 atoms): 631 s on 8 vCPUs (AMD EPYC).", "search for the step's paths with the learned potential PET-MAD and D3(BJ) (164 atoms): 6,538 s on 16 vCPUs (AMD EPYC).", "starts for a second search with the learned potential PET-MAD and D3(BJ) (164 atoms): 970 s on 8 vCPUs (AMD EPYC).", "searches for saddles and their ends with a learned potential, and not DFT (164 atoms): 238 s on one shared H100.", "single points on a second search's paths with the learned potential PET-MAD and D3(BJ) (164 atoms): 474 s on 4 vCPUs (AMD EPYC).", "first guesses at the step's saddles with the learned potential PET-MAD and D3(BJ) (164 atoms): 1,111 s on 16 vCPUs (AMD EPYC).", "relaxations with a learned potential, and not DFT (158 atoms): 31 s on one shared H100.", "checks of the proposed structures with the learned potential PET-MAD and D3(BJ) (164 atoms): 69 s on 8 vCPUs (AMD EPYC).", "single points of a molecule or a capped cluster in HSE06-D3(BJ), ωB97M-V, r²SCAN+rVV10, in a triple-zeta basis, in PySCF, 6 runs (30 to 36 atoms): 242 to 568 s each on 16 vCPUs (AMD EPYC, Intel Xeon).", "single points of a molecule or a capped cluster in HSE06-D3(BJ), ωB97M-V, r²SCAN+rVV10, in a triple-zeta basis, in PySCF, 2 runs (3 to 6 atoms): 12 to 47 s each on 8 vCPUs (AMD EPYC)."]}